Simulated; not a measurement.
{"formula": "Li2ZnGeS4", "space_group": "Pna2_1", "property": "electric field gradients and quadrupole couplings", "method": {"name": "r²SCAN", "program": "dft", "known_error": "In our tests on 74 crystals, 83 quadrupole couplings of various elements lay typically 10% from the measured ones, and within 25% four times in five, though small ones can be far off."}, "notes": ["The gradients are for atoms at rest. Vzz is the tensor's principal value of largest size. A coupling is the size of eQVzz/h, for the isotope's tabulated quadrupole moment Q (Stone, IAEA, INDC(NDS)-0833, 2021). A site's number counts its element's sites in the structure's order.", "The remaining notes are on the crystal's structure and ground state.", "The gap in r²SCAN is typically 20 to 30% too narrow, by our tests."], "caution": "Some of these results are doubtful; see the notes after them.", "structure": {"cell": {"a": 13.083, "b": 7.849, "c": 6.243}, "sites": [["Li", "4a", 0.0783, 0.2416, 0], ["Li", "4a", 0.1621, 0.9933, 0.4946], ["Zn", "4a", 0.1621, 0.4862, 0.4945], ["Ge", "4a", 0.0889, 0.7363, 0.9942], ["S", "4a", 0.0718, 0.2461, 0.6077], ["S", "4a", 0.0945, 0.7346, 0.6381], ["S", "4a", 0.1644, 0.5041, 0.1191], ["S", "4a", 0.1666, 0.9719, 0.108]], "relaxed_in": "r²SCAN", "starting_structure": "a measured one from the Crystallography Open Database"}, "values": {"sites": {"Li1": {"Vzz_1e21_V_per_m2": 0.048, "asymmetry": 0.95, "isotope": "7Li", "quadrupole_coupling_size_MHz": 0.047, "highest_NQR_line_MHz": 0.027}, "Li2": {"Vzz_1e21_V_per_m2": 0.021, "asymmetry": 0.75, "isotope": "7Li", "quadrupole_coupling_size_MHz": 0.02, "highest_NQR_line_MHz": 0.011}, "Zn": {"Vzz_1e21_V_per_m2": -0.99, "asymmetry": 0.59, "Vzz_axis": "at 83° to its shortest bond (to S)", "isotope": "67Zn", "quadrupole_coupling_size_MHz": 2.93, "highest_NQR_line_MHz": 0.829}, "Ge": {"Vzz_1e21_V_per_m2": 0.64, "asymmetry": 0.93, "isotope": "73Ge", "quadrupole_coupling_size_MHz": 3.01, "highest_NQR_line_MHz": 0.465}, "S1": {"Vzz_1e21_V_per_m2": 14.2, "asymmetry": 0.55, "isotope": "33S", "quadrupole_coupling_size_MHz": 23.8, "highest_NQR_line_MHz": 12.5}, "S2": {"Vzz_1e21_V_per_m2": 14.8, "asymmetry": 0.57, "isotope": "33S", "quadrupole_coupling_size_MHz": 24.8, "highest_NQR_line_MHz": 13.0}, "S3": {"Vzz_1e21_V_per_m2": 14.7, "asymmetry": 0.54, "isotope": "33S", "quadrupole_coupling_size_MHz": 24.7, "highest_NQR_line_MHz": 12.9}, "S4": {"Vzz_1e21_V_per_m2": 14.3, "asymmetry": 0.58, "isotope": "33S", "quadrupole_coupling_size_MHz": 23.9, "highest_NQR_line_MHz": 12.6}}}, "ground_state": {"method": "r²SCAN", "program": "dft", "energy_above_hull_meV_per_atom": 0, "magnetic_order": "none"}, "notes_on_the_results": {"notes": ["Where the asymmetry is near 1, Vzz's sign and axis say little."]}, "run_times": {"this_property": ["r²SCAN single point with electric field gradients (32 atoms, 72 k-points): 26 s on 16 vCPUs (AMD EPYC)."]}}